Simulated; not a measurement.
{"formula": "Cu3CrTe2S2", "space_group": "Cmm2", "property": "orbital make-up of the electronic states", "method": {"name": "r²SCAN, with Löwdin's projections of the states", "program": "our DFT code", "known_error": "In our tests on 61 crystals, our DFT code and VASP agreed within 0.05 eV on a centre and 1 point on a share nine times in ten, but another choice of orbitals often changes a share by 10 to 60% of itself, and typically moves a centre by 0.1 eV, or by 0.3 for an early metal's d and 0.7 for a metal's p."}, "notes": ["Our DFT code projects the states on free atoms' orbitals, made orthogonal by Löwdin's method, and our own script averages over energy, so counts and shares are approximate.", "A shell's centre is the mean energy of the middle 80% of its filled states, over all its element's atoms, and its marks are the means around their 10% and 90% points. Its count includes its share of the bonds, so a formally empty shell has one too.", "Energies are from the Fermi level, and states are counted down to −12 eV, or −17 for Cr 3d, Te 5s, Te 5p and S 3p. A shell may have gaps between its marks, so its centre is a mean and needn't be a level. Weight in a distant band can pull a mark far out, and the centre too.", "Densities of states are of both spins, and are converged to about 5%, except beside narrow peaks and in dips. Those at the Fermi level are averaged over about 0.1 eV, so beside a steep edge they take in its tail.", "The rest of the states lies in shells that aren't named, such as most elements' outer s, or in no orbital, as between the atoms. Most metals' empty p shells aren't projected on, so their neighbours' counts and shares take in part of that weight.", "These states are calculated without spin–orbit coupling, which would split Te 5p.", "The remaining notes are on the crystal's structure and ground state.", "Without a U, r²SCAN can turn an insulating sulfide or selenide with moments into a metal, as r²SCAN did GaV₄S₈ in our tests, though most such metals had no gap in HSE06 either.", "r²SCAN can give a metal moments that are too large, or that the real one lacks, and can choose the wrong order."], "caution": "The crystal's structure or ground state is in some doubt; see the notes after the results.", "values": {"filled_shells": {"Cu 3d": {"electrons_per_atom": 9.7, "centre_eV": -2.7, "lower_mark_eV": -4.2, "upper_mark_eV": -1.4}, "Cr 3d": {"electrons_per_atom": 5.1, "centre_eV": -2.53, "lower_mark_eV": -5.7, "upper_mark_eV": -0.6}, "Te 5s": {"electrons_per_atom": 1.8, "centre_eV": -11.52, "lower_mark_eV": -11.9, "upper_mark_eV": -7.3}, "Te 5p": {"electrons_per_atom": 4.4, "centre_eV": -3.0, "lower_mark_eV": -5.0, "upper_mark_eV": -0.7}, "S 3p": {"electrons_per_atom": 4.7, "centre_eV": -4.07, "lower_mark_eV": -5.7, "upper_mark_eV": -1.1}}, "states_at_the_fermi_level_per_eV_per_atom": 0.27, "mean_states_per_eV_per_atom_in_ranges_from_the_fermi_level": {"−1.5 to 0 eV": 0.65, "−0.3 to 0 eV": 0.33, "0 to 0.3 eV": 0.33, "0 to 1.5 eV": 0.33}, "shares_at_the_fermi_level_percent": {"Cr 3d": 33, "Te 5p": 29, "Cu 3d": 20, "S 3p": 14, "the rest": 5}, "states_at_the_fermi_level_per_eV_per_atom_of_its_element": {"Cu 3d": 0.14, "Cr 3d": 0.71, "Te 5s": 0.004, "Te 5p": 0.31, "S 3p": 0.15}}, "structure": {"cell": {"a": 7.803, "b": 8.114, "c": 5.682}, "sites": [["Cu", "2a", 0, 0, 0], ["Cu", "4c", 0.25, 0.25, 0.4558], ["Cr", "2a", 0, 0, 0.4787], ["Te", "4d", 0.2663, 0, 0.738], ["S", "4e", 0, 0.2206, 0.2518]], "relaxed_in": "r²SCAN", "starting_structure": "a calculated one, made by putting other elements into a structure from the Materials Project or the Crystallography Open Database and relaxing it with the learned potential PET-OMat"}, "ground_state": {"method": "r²SCAN", "program": "our DFT code", "energy_above_hull_meV_per_atom": 116, "magnetic_order": "antiferromagnetic"}, "notes_on_the_results": {"notes": ["Within 1.5 eV of the Fermi level the density of states, per eV and atom and averaged over about 0.1 eV, is highest (0.98) at −0.80 eV. It stays above half of that from −1.18 to −0.33 eV. Unaveraged, it is under 0.002, as in a gap or a very light band, from about +1.23 to +1.63 eV.", "The remaining notes are on the crystal's structure and ground state.", "In its magnetic order, a distortion strains the crystal by up to 0.8%, which is averaged out in the structure that is given."]}, "run_times": {"this_property": ["Our DFT code, r²SCAN single point with density of states (16 atoms, 144 k-points, 864-point k-mesh for the density of states, spin-polarised): 3.0 min on 16 vCPUs (AMD EPYC)."]}}